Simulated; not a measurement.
{"formula": "Ba2NiWO6", "space_group": "Fm-3m", "property": "sound speeds, the Debye temperature, and rough estimates of the thermal conductivity", "method": {"name": "Christoffel's equation for sound, starting from the crystal as relaxed in BEEF-vdW", "program": "VASP 6.6.1", "run_in": "BEEF-vdW", "by_quantity": ["Debye temperature, longitudinal speed of sound, transverse speed of sound: BEEF-vdW, from the elastic constants"], "in_general": "The elastic constants, from strained cells in the ground state's own method, give the speeds and the Debye temperature. Cahill's model gives the conductivity of a glass, and Slack's formula a rough one for the crystal, with no scattering calculated and the anharmonicity guessed from Poisson's ratio. In our test on 51 measured crystals, with r²SCAN's elastic constants, Slack's was typically off by a factor of 2.6, either way. The ground state's own program gives the stresses. Our own scripts fit the elastic constants to them, and apply the published formulas."}, "values": {"longitudinal_sound_speed_of_a_polycrystal_in_km/s": 5.28, "shear_sound_speed_of_a_polycrystal_in_km/s": 2.93, "Debye_mean_of_the_sound_speeds_in_km/s": 3.25, "highest_sound_speed_in_any_direction_in_km/s": 5.56, "lowest_sound_speed_in_any_direction_in_km/s": 2.47, "acoustic_impedance_of_a_polycrystal_in_MRayl": 39.4, "Debye_temperature_from_the_elastic_constants_in_K": 405, "least_lattice_thermal_conductivity_at_300_K_by_Cahill's_model_in_W/(m_K)": 0.96, "lattice_thermal_conductivity_at_300_K_by_Slack's_formula_in_W/(m_K)": 8.2}, "structure": {"cell": {"a": 8.172}, "sites": [["Ba", "8c", 0.25, 0.25, 0.25], ["Ni", "4a", 0, 0, 0], ["W", "4b", 0.5, 0.5, 0.5], ["O", "24e", 0.2619, 0, 0]], "relaxed_in": "BEEF-vdW", "starting_structure": "a measured one from the Crystallography Open Database"}, "notes_on_the_results": {"notes": ["Sound, from the elastic constants by VASP's BEEF-vdW: in a polycrystal 5.28 km/s lengthwise and 2.93 in shear, from a bulk modulus of 123 GPa, a shear modulus of 64.2 GPa and a density of 7.46 g/cm³. Its acoustic impedance is 39.4 MRayl.", "The three waves' speeds in km/s are 4.96, 3.29 and 3.29 along a. Over all directions they range from 2.47 to 5.56.", "Debye temperature: 405 K, from a mean speed of 3.25 km/s, which is over the single crystal's directions and weights the slowest waves most.", "Cahill's model gives 0.96 W/(m K) at 300 K for the conductivity that its lattice would have as a glass, which is roughly the least that it could have.", "Slack's formula gives 8.2 W/(m K) at 300 K, for 10 atoms in the primitive cell and a Grüneisen parameter of 1.64, which is only guessed from Poisson's ratio, 0.28. No scattering of phonons was calculated."]}, "run_times": {"this_calculation": ["The learned potential PET-OMat, finite-difference Hessian to precondition DFT's relaxation, 5 runs (20 atoms): 11 to 13 s each on 4 vCPUs (Intel Xeon), summing to 58 s.", "VASP, BEEF-vdW relaxation in a fixed cell for the elastic constants, 5 runs (20 atoms, 64 k-points, spin-polarised): from 4.8 min (2 steps) to 17 min (4 steps) on 32 vCPUs, summing to 58 min.", "Together these used 31 vCPU-hours."]}}